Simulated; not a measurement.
{"fragment": "Mo(CO)2", "formula": "MoC2O2", "face": "tetragonal MoSi₂(112)", "about": "Part of a network of reactions for the thermal atomic layer deposition of MoSi2 on itself. The slab was cut from the crystal at rev-vdW-DF2's lattice (a = 3.215, c = 7.867 Å), and is 8.3 Å thick, with its lowest 57% of atoms held and Si outermost. In rev-vdW-DF2 it had the lowest surface energy of 19 endings of 9 low-index faces that aren't polar, each in its smallest cell, at chemical potentials midway between those of the film's equilibria with its two neighbouring solids. In rev-vdW-DF2's tests of this slab with Cl, CO and an adatom, a finer k-mesh than the energies' moved an energy of adsorption by up to 0.02 eV (1.8%), a wider cell (where the site was the same) by 0.03 eV (2.3%), and more held layers by 0.09 eV (7.4%), where the percentages are of those energies' mean size. Its outer atoms shift off their symmetric places, in patterns that lie within 0.02 eV a cell of one another. The film is taken to be this form of the crystal, though it may grow in another, or be amorphous.", "method": "Plane-wave PAW DFT. rev-vdW-DF2 made the structures and vibrations, from starts that learned potentials proposed, and r²SCAN+rVV10, optB88-vdW and RPBE are single points on those structures. optB88-vdW is close kin to rev-vdW-DF2, so their agreement shows little, and RPBE has no dispersion, so it binds large fragments too weakly. A star marks what is adsorbed. Each fragment is alone in its cell on a clean face, where a film that grows is crowded and rough. Energies are electronic, with no zero-point energy unless they say so. The slab is Mo24Si60, with its lowest 48 atoms held, in a cell of 1.24 nm² by 25 Å, with a dipole correction. Its k-mesh is 2×2 shifted for structures and 3×3 for energies, which are extrapolated from a Gaussian smearing of 0.2 eV. Each energy had a search for lower electronic states. rev-vdW-DF2's also tested for a magnet, and the other methods have spin only where it found one. Free molecules and solids were relaxed in rev-vdW-DF2 too, in cells and meshes of their own, and each method has one cutoff for them and the slab. Atoms count as bonded within 1.22 times the sum of their covalent radii plus 0.1 Å, and hollows of different stacking aren't told apart. Wavenumbers are with the slab held still, so by the reduced mass the stretch of a bond to one of its atoms is too low, by up to about half where that atom is much the lighter.", "search": "The learned potential PET-MAD relaxed 112 starts, which were made by docking it at random sites. It then tried 96 changes to the lowest. Another learned potential relaxed 144 more starts. DFT relaxed 5 of the proposed structures.", "known_errors": ["Against 9 binding energies of H, O and small molecules on Ru, Rh and Ir, derived from measurements, the mean absolute error was 0.33 eV (29% of the mean size) in rev-vdW-DF2, 0.49 (43%) in r²SCAN+rVV10, 0.33 (29%) in optB88-vdW and 0.29 (25%) in RPBE. In rev-vdW-DF2, all of them were too strong. RPBE's error is mostly that of NH₃ and two alkanes, which it binds too weakly or not at all. In rev-vdW-DF2, 7 differences between them of over 0.2 eV (0.61 on average) were 25% off, and 100% had the right sign. So rev-vdW-DF2 missed our pass mark (0.2 eV and 25%, with differences under 50% off and 85% right in sign). Trends between faces are barely tested. No measured case had a halogen, a precursor or a large ligand, or was on Mo or a compound.", "In all 26 whole reactions that were checked against tabulated enthalpies (of metal halides, carbonyls and RuO₄), all four methods put the way from the gaseous precursor to the film too far uphill, by a mean 1.6 to 1.9 eV a molecule (47% to 57% of the mean size). Their spread doesn't show this error, and how it's shared among the steps is unknown.", "A random 75 early fragments were searched again, about three times as hard and from another seed. In rev-vdW-DF2 that found a state over 0.1 eV lower (3% of a mean formation energy) in 6 of them, by at most 0.8 eV. The larger ones among them had had about 50 to 65 starts on PET-MAD, where later ones have 112."], "first_starts_that_became_something_else_on_PET-MAD": {"MoOC(CO)*": 2}, "formation_energy_eV": {"reaction": "Mo(solid) + 2 CH4(g) + 2 H2O(g) → Mo(CO)2* + 6 H2(g)", "rev-vdW-DF2": 2.27, "r²SCAN+rVV10": 2.68, "optB88-vdW": 2.1, "RPBE": 2.71, "range": "0.61 eV, 25% of their mean size (0.58 eV without RPBE)", "signs": "agree"}, "in_rev-vdW-DF2": {"bonded": "Mo to 2 Mo and 5 Si", "bonds_to_the_slab_Å": {"Mo1–Si(s)": [2.49, 2.5, 2.62, 2.62, 2.62], "Mo1–Mo(s)": [3.28, 3.29]}, "own_bonds_Å": {"Mo1–C2": 2.02, "C2–O3": 1.16, "Mo1–C4": 2.02, "C4–O5": 1.16}, "bader_charge_e": -0.05, "bader_charges_e": {"Mo1": 0.62, "C2": 0.8, "O3": -1.11, "C4": 0.76, "O5": -1.11}, "work_function_eV": {"clean": 4.58, "with_it": 5.11}, "d_band_centre_of_the_bonded_atoms_when_clean_eV": -0.28, "largest_move_of_a_slab_atom_Å": 0.36, "wavenumbers_cm-1": "31 47 54 80 155 169 175 384 402 435 443 452 505 1920 1962", "poses_and_their_eV_above_it_on_the_structures_mesh": [["Mo to 2 Mo and 5 Si", 0.0], ["Mo to 2 Mo and 5 Si; C to 1 Mo and 2 Si; O to 1 Si", 0.87]], "structure_Å": "Mo1 0.00 0.00 0.86; C2 -0.90 -1.00 2.36; O3 -1.43 -1.57 3.22; C4 0.99 1.00 2.31; O5 1.55 1.57 3.15; Si(s) 0.07 0.06 -1.76; Mo(s) -0.70 2.49 -1.16; Mo(s) 2.50 -0.71 -1.16; Si(s) -1.57 -1.58 -0.52; Si(s) 1.64 1.65 -0.35; Si(s) -2.23 0.82 0.11; Si(s) 0.84 -2.23 0.11"}, "run_times": ["a search for a fragment's poses with the learned potential PET-MAD (89 atoms): 1,011 s on 16 vCPUs (AMD EPYC).", "relaxations with a learned potential, and not DFT (89 atoms): 14 s on one shared H100.", "rev-vdW-DF2 relaxation of a slab, 6 runs (84 to 89 atoms): 23 to 341 s each on 16 vCPUs (AMD EPYC, Intel Xeon).", "rev-vdW-DF2 single point on a slab, with a search for lower electronic states, 3 runs (84 to 89 atoms): 16 to 397 s each on 16 vCPUs (AMD EPYC).", "r²SCAN+rVV10 single point on a slab, with a search for lower electronic states, 2 runs (84 to 89 atoms): 92 to 188 s each on 16 vCPUs (AMD EPYC).", "optB88-vdW single point on a slab, with a search for lower electronic states, 2 runs (84 to 89 atoms): 29 to 54 s each on 16 vCPUs (AMD EPYC).", "RPBE single point on a slab, with a search for lower electronic states, 2 runs (84 to 89 atoms): 41 to 51 s each on 16 vCPUs (AMD EPYC).", "rev-vdW-DF2 force constants of an adsorbate by finite differences in the DFT code (89 atoms): 463 s on 16 vCPUs (AMD EPYC)."]}